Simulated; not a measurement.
{"formula": "InSn(BF4)F2", "space_group": "C2", "property": "infrared spectrum", "method": {"name": "r²SCAN+rVV10, from the harmonic vibrations at Γ and the Born charges, with the response to a field in r²SCAN", "program": "dft", "known_error": "In our tests of r²SCAN on 200 measured infrared and Raman lines of 41 crystals, half of the frequencies were within 1.6% and nine in ten within 7%, soft ones worst, but no intensity was compared with a measurement."}, "notes": ["By symmetry, the optical modes are 11A + 13B, seen in both Raman and infrared spectra.", "Only a few kinds of bond are examined in naming a mode's motion, so it may also stretch others.", "The lines are at their harmonic, transverse frequencies, and a negative one is imaginary. Stability away from Γ wasn't calculated. Intensities are areas, averaged over directions and for a mole of the formula as it's written. A relative one has the largest as 100. Brackets give the direction of the field that is absorbed. Only the main shares of the kinetic energy are given.", "The values leave out spin–orbit coupling.", "The remaining notes are on the crystal's structure and ground state.", "The gap of a halide in r²SCAN+rVV10 is typically 25 to 35% too narrow, by our tests."], "caution": "Some of these results are doubtful; see the notes after them.", "values": {"infrared_active_lines": 24, "strongest_line_cm-1": null, "as_calculated_for_the_unstable_structure": {"strongest_line_cm-1": 978, "its_intensity_km_per_mol": 986, "total_intensity_km_per_mol": 3703, "highest_polar_longitudinal_frequency_cm-1": 1128, "lines": [{"frequency_cm-1": -31, "symmetry": "B (⊥ b)", "relative_intensity": 0, "raman_active": true, "kinetic_energy": "In 61%, F 30%"}, {"frequency_cm-1": 22, "symmetry": "B (⊥ b)", "relative_intensity": 2, "raman_active": true, "kinetic_energy": "F 83%"}, {"frequency_cm-1": 46, "symmetry": "B (⊥ b)", "relative_intensity": 0, "raman_active": true, "kinetic_energy": "F 54%, Sn 28%, In 17%"}, {"frequency_cm-1": 59, "symmetry": "A (∥ b)", "relative_intensity": 0, "raman_active": true, "kinetic_energy": "F 77%, In 19%"}, {"frequency_cm-1": 83, "symmetry": "B (⊥ b)", "relative_intensity": 6, "raman_active": true, "kinetic_energy": "F 72%, In 18%", "motion": "shifts BF₄ groups"}, {"frequency_cm-1": 92, "symmetry": "B (⊥ b)", "relative_intensity": 2, "raman_active": true, "kinetic_energy": "F 83%"}, {"frequency_cm-1": 103, "symmetry": "A (∥ b)", "relative_intensity": 3, "raman_active": true, "kinetic_energy": "F 82%"}, {"frequency_cm-1": 105, "symmetry": "B (⊥ b)", "relative_intensity": 9, "raman_active": true, "kinetic_energy": "Sn 48%, F 40%"}, {"frequency_cm-1": 138, "symmetry": "A (∥ b)", "relative_intensity": 1, "raman_active": true, "kinetic_energy": "F 42%, In 30%, Sn 27%"}, {"frequency_cm-1": 139, "symmetry": "B (⊥ b)", "relative_intensity": 13, "raman_active": true, "kinetic_energy": "F 76%, Sn 18%", "motion": "stretches Sn–F"}, {"frequency_cm-1": 212, "symmetry": "A (∥ b)", "relative_intensity": 0, "raman_active": true, "kinetic_energy": "F 82%, Sn 16%"}, {"frequency_cm-1": 217, "symmetry": "B (⊥ b)", "relative_intensity": 2, "raman_active": true, "kinetic_energy": "F 85%"}, {"frequency_cm-1": 230, "symmetry": "A (∥ b)", "relative_intensity": 6, "raman_active": true, "kinetic_energy": "F 83%"}, {"frequency_cm-1": 338, "symmetry": "A (∥ b)", "relative_intensity": 0, "raman_active": true, "kinetic_energy": "F 100%", "motion": "bends BF₄ groups"}, {"frequency_cm-1": 380, "symmetry": "A (∥ b)", "relative_intensity": 4, "raman_active": true, "kinetic_energy": "F 100%", "motion": "bends BF₄ groups"}, {"frequency_cm-1": 407, "symmetry": "B (⊥ b)", "relative_intensity": 42, "raman_active": true, "kinetic_energy": "F 91%", "motion": "stretches Sn–F"}, {"frequency_cm-1": 468, "symmetry": "A (∥ b)", "relative_intensity": 52, "raman_active": true, "kinetic_energy": "F 89%", "motion": "stretches Sn–F"}, {"frequency_cm-1": 502, "symmetry": "B (⊥ b)", "relative_intensity": 2, "raman_active": true, "kinetic_energy": "F 92%", "motion": "bends BF₄ groups"}, {"frequency_cm-1": 518, "symmetry": "A (∥ b)", "relative_intensity": 3, "raman_active": true, "kinetic_energy": "F 94%", "motion": "bends BF₄ groups"}, {"frequency_cm-1": 525, "symmetry": "B (⊥ b)", "relative_intensity": 2, "raman_active": true, "kinetic_energy": "F 92%", "motion": "bends BF₄ groups"}, {"frequency_cm-1": 761, "symmetry": "A (∥ b)", "relative_intensity": 0, "raman_active": true, "kinetic_energy": "F 99%", "motion": "stretches B–F symmetrically"}, {"frequency_cm-1": 978, "symmetry": "B (⊥ b)", "relative_intensity": 100, "raman_active": true, "kinetic_energy": "B 83%, F 17%", "motion": "stretches B–F antisymmetrically"}, {"frequency_cm-1": 1048, "symmetry": "A (∥ b)", "relative_intensity": 49, "raman_active": true, "kinetic_energy": "B 79%, F 21%", "motion": "stretches B–F antisymmetrically"}, {"frequency_cm-1": 1087, "symmetry": "B (⊥ b)", "relative_intensity": 75, "raman_active": true, "kinetic_energy": "B 79%, F 21%", "motion": "stretches B–F antisymmetrically"}]}}, "structure": {"cell": {"a": 6.733, "b": 13.036, "c": 5.359, "beta": 132.34}, "sites": [["In", "2a", 0, 0, 0], ["Sn", "2b", 0, 0.7475, 0.5], ["B", "2b", 0, 0.2587, 0.5], ["F", "4c", -0.0763, 0.3192, 0.2341], ["F", "4c", 0.2184, 0.6313, 0.8378], ["F", "4c", 0.2159, 0.195, 0.6059]], "relaxed_in": "r²SCAN+rVV10", "starting_structure": "a calculated one from the Alexandria database"}, "ground_state": {"method": "r²SCAN+rVV10", "program": "dft", "energy_above_hull_meV_per_atom": 79, "magnetic_order": "none"}, "notes_on_the_results": {"notes": ["No line or strength counts as a value, since the structure is unstable.", "The Born charges, as means over directions and each element's atoms, are 1.55 for In, 2.73 for Sn, 2.46 for B and −1.12 for F. A line's dipole needn't follow from the mean Born charges, since their principal values run from 0.38 to 2.52 for In, from 2.04 to 2.95 for B and from −2.93 to −0.44 for F.", "An imaginary frequency means that in r²SCAN+rVV10 the crystal would distort along that vibration. Moving the atoms along the vibration at 31i cm⁻¹ would lower the space group to P1.", "The remaining notes are on the crystal's structure and ground state.", "The crystal's relaxation moved far from the starting structure."]}, "run_times": {"this_property": ["r²SCAN+rVV10 finite-difference Γ-point phonons with their ground state (9 atoms, 63 k-points): 79 s on 16 vCPUs (Intel Xeon).", "r²SCAN DFPT permittivity and Born charges with their ground state (9 atoms, 63 k-points, further k-points of its own for the field's response): 11 s on 16 vCPUs (Intel Xeon).", "Together these used 24 vCPU-minutes."]}}